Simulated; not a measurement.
{"formula": "Mo2BC", "space_group": "Cmcm", "property": "sound speeds, the Debye temperature, and rough estimates of the thermal conductivity", "method": {"name": "Christoffel's equation for sound, starting from the crystal as relaxed in vdW-DF2", "program": "VASP 6.6.1", "in_general": "The elastic constants, from strained cells in the ground state's own method, give the speeds and the Debye temperature. Cahill's model gives the conductivity of a glass, and Slack's formula a rough one for the crystal, with no scattering calculated and the anharmonicity guessed from Poisson's ratio. In our test on 51 measured crystals, with r²SCAN's elastic constants, Slack's was typically off by a factor of 2.6, either way. The ground state's own program gives the stresses. Our own scripts fit the elastic constants to them, and apply the published formulas."}, "values": {"longitudinal_sound_speed_of_a_polycrystal_in_km/s": null, "shear_sound_speed_of_a_polycrystal_in_km/s": null, "Debye_mean_of_the_sound_speeds_in_km/s": null, "highest_sound_speed_in_any_direction_in_km/s": null, "lowest_sound_speed_in_any_direction_in_km/s": null, "acoustic_impedance_of_a_polycrystal_in_MRayl": null, "Debye_temperature_from_the_elastic_constants_in_K": null, "least_lattice_thermal_conductivity_at_300_K_by_Cahill's_model_in_W/(m_K)": null, "lattice_thermal_conductivity_at_300_K_by_Slack's_formula_in_W/(m_K)": null}, "structure": {"cell": {"a": 3.165, "b": 17.861, "c": 3.116}, "sites": [["Mo", "4c", 0, 0.0718, 0.25], ["Mo", "4c", 0, 0.3154, 0.25], ["B", "4c", 0, 0.4733, 0.25], ["C", "4c", 0, 0.1911, 0.25]], "relaxed_in": "vdW-DF2", "starting_structure": "a calculated one from the Materials Project"}, "notes_on_the_results": {"notes": ["Sound, from the elastic constants by VASP's vdW-DF2: not settled, since a strained cell's calculation failed."]}, "run_times": {"this_calculation": ["The learned potential PET-OMat, finite-difference Hessian to precondition DFT's relaxation, 3 runs (8 atoms): 8 to 10 s each on 4 vCPUs (AMD EPYC), summing to 26 s.", "VASP, vdW-DF2 relaxation in a fixed cell for the elastic constants, 2 runs (8 atoms, 9,702 k-points, 5 steps): 1.9 to 3.9 h each on 16 vCPUs (AMD EPYC).", "VASP, vdW-DF2 relaxation in a fixed cell for the elastic constants, unfinished (8 atoms, 9,702 k-points): 6.0 h on 16 vCPUs (Intel Xeon).", "Together these used 188 vCPU-hours."]}}